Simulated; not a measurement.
{"formula": "FrIn3Cl8", "space_group": "P-3m1", "property": "spin–orbit splittings at the band edges", "method": {"name": "r²SCAN with spin–orbit coupling", "program": "dft", "known_error": "In our tests on 11 semiconductors with no atom heavier than tellurium, r²SCAN's split-off energies were typically 5% under the measured ones (in Carrier and Wei, arXiv:cond-mat/0403409), while its gaps are usually too narrow, and its spin splittings have had only one test against measurement (Sakano et al., arXiv:1205.3005)."}, "notes": ["The bands, and so the gap, were made self-consistent with spin–orbit coupling, with no atom moved.", "The crystal has an inversion, which with time reversal keeps every level twofold, so no band's spins are split.", "The remaining notes are on the crystal's structure and ground state.", "Nearly all the compounds of Fr from which the hull is built are copies of like elements' compounds, so a missing competing phase is likelier than usual.", "The gap of a halide in r²SCAN+rVV10 is typically 25 to 35% too narrow, by our tests."], "structure": {"cell": {"a": 7.489, "c": 10.367}, "sites": [["Fr", "1a", 0, 0, 0], ["In", "1b", 0, 0, 0.5], ["In", "2d", "1/3", "2/3", 0.1974], ["Cl", "2d", "1/3", "2/3", 0.9694], ["Cl", "6i", 0.162, 0.838, 0.2788]], "relaxed_in": "r²SCAN+rVV10", "starting_structure": "a guess, made by putting other elements into another crystal's structure, with its cell estimated from like compounds, by learned potentials and a fit to DFT's volumes"}, "values": {"r²SCAN_gap_without_the_coupling_eV": 2.9, "r²SCAN_gap_with_the_coupling_eV": 2.9, "valence_top_at": "K", "conduction_bottom_at": "A", "valence_spin_splitting_meV": 0, "valence_spin_splitting_coefficient_α_eV_Å": 0, "conduction_spin_splitting_meV": 0, "conduction_spin_splitting_coefficient_α_eV_Å": 0}, "ground_state": {"method": "r²SCAN+rVV10", "program": "dft", "energy_above_hull_meV_per_atom": 123, "magnetic_order": "none"}, "notes_on_the_results": {"notes": ["Without the coupling, neither edge is a threefold level that lies clear of the other bands, so no split-off energy is given."]}, "run_times": {"this_property": ["r²SCAN single point, 2 runs (12 atoms): 13 s (18 k-points) and 46 s (100 k-points) on 4 vCPUs (Intel Xeon).", "r²SCAN single point with band energies, 2 runs (12 atoms, 18 k-points): 11 s (bands at 8 k-points) and 45 s (bands at 25 k-points) on 4 vCPUs (Intel Xeon).", "r²SCAN+SOC single point with band energies (12 atoms, 18 k-points, with a search for the band edges over many further k-points): 7.7 min on 16 vCPUs (Intel Xeon).", "Together these used 2.2 vCPU-hours."]}}